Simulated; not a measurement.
{"formula": "YIn(BO3)2", "space_group": "R-3", "property": "lattice thermal conductivity", "of": {"temperature_K": 300}, "method": {"name": "the phonons' Boltzmann equation with three-phonon, four-phonon and isotope scattering, and wave-like tunnelling between branches, on forces from r²SCAN", "program": "The DFT code, phono3py 4.13 and FourPhonon 1.3, with our own scripts for the force constants", "known_error": "In our test of r²SCAN near 300 K on 44 crystals that are bonded in three dimensions, it lay typically 13% above single crystals' measured values and 50% above polycrystals', and one in ten was off by a factor of 2."}, "notes": ["The conductivity is a mean over directions, for the perfect lattice as it is at 0 K, whether or not that survives to this temperature.", "The force constants were fitted to the forces in 142 randomly displaced supercells, with Born charges found by perturbation theory with r²SCAN.", "The strongest bonds set the cubic forces' share, which says little of a loosely held atom.", "The carriers' medians are weighted by the heat that each mode carries, and that of the free path needn't be the product of the other two. These medians follow whichever modes still carry the heat, so more scattering can raise them.", "Branches are counted from the lowest at each wavevector.", "The phonons' mesh has 1,089 wavevectors, and a listed mode's share of the heat is that of all its equivalent wavevectors together. The modes nearest Γ also stand for the longer waves that the mesh misses, so their shares, and those of the lowest frequencies, depend on the mesh.", "Tunnelling between branches is in the conductivity, and is left out of the shares of the heat and of the medians.", "The crystal is taken as perfectly ordered, and any mixing of its elements on one kind of site, as in a solid solution, would usually lower the conductivity, and greatly if their masses differ widely.", "Wavevectors q are in the reciprocal axes of the conventional cell.", "The remaining notes are on the crystal's structure and ground state.", "The gap in r²SCAN is typically 20 to 30% too narrow, by our tests."], "structure": {"cell": {"a": 4.903, "c": 16.107}, "sites": [["Y", "3a", 0, 0, 0], ["In", "3b", 0, 0, 0.5], ["B", "6c", 0, 0, 0.245], ["O", "18f", 0.0096, 0.2855, 0.2469]], "relaxed_in": "r²SCAN", "starting_structure": "a calculated one, made by putting other elements into a structure from the Materials Project or the Crystallography Open Database and relaxing it with the learned potential PET-OMat"}, "values": {"conductivity_W_per_m_K": 10, "conductivity_by_axis_W_per_m_K": {"a": 11, "b": 11, "c": 9.4}, "isotopically_pure_conductivity_W_per_m_K": 11, "conductivity_in_100_nm_grains_W_per_m_K": 6.7, "conductivity_by_axis_within_one_100_nm_grain_W_per_m_K": {"a": 7.3, "b": 7.3, "c": 5.5}, "frequency_below_which_heat_is_carried_in_100_nm_grains_cm-1": {"50%": 102, "90%": 199}, "percent_of_heat_by_the_lowest_three_branches_in_100_nm_grains": 66, "lattice_thermal_diffusivity_mm2_per_s": 4.4, "isochoric_heat_capacity_MJ_per_m3_K": 2.39, "heat_carriers": {"median_free_path_nm": 45, "median_speed_km_per_s": 3.4, "median_lifetime_ps": 10, "percent_of_heat_capacity_that_carries_half_the_heat": 1.1}, "frequency_below_which_heat_is_carried_cm-1": {"50%": 78, "90%": 183}, "percent_of_heat_by_frequency_cm-1": {"0 to 50": 24, "50 to 75": 24, "75 to 100": 15, "100 to 125": 12, "125 to 150": 8, "150 to 175": 5, "175 to 200": 5, "200 to 225": 2, "over 225": 5}, "percent_of_heat_by_branch": {"1": 24, "2": 28, "3": 26, "4": 6, "5": 4, "6": 2, "7 to 30": 10}, "modes_that_carry_the_most_heat": [{"branch": 3, "at": "q = (1/11, 0, 0)", "equivalent_wavevectors": 6, "frequency_cm-1": 56, "speed_km_per_s": 7.7, "lifetime_ps": 24, "percent_of_heat": 4.9}, {"branch": 2, "at": "q = (1/11, 0, 0)", "equivalent_wavevectors": 6, "frequency_cm-1": 31, "speed_km_per_s": 4.6, "lifetime_ps": 62, "percent_of_heat": 4.7}, {"branch": 3, "at": "q = (0, 0, 1/3)", "equivalent_wavevectors": 2, "frequency_cm-1": 42, "speed_km_per_s": 6.0, "lifetime_ps": 100, "percent_of_heat": 4.6}, {"branch": 1, "at": "q = (0, 1/11, 1/3)", "equivalent_wavevectors": 6, "frequency_cm-1": 35, "speed_km_per_s": 3.7, "lifetime_ps": 65, "percent_of_heat": 2.8}, {"branch": 2, "at": "q = (1/11, 0, 1/3)", "equivalent_wavevectors": 6, "frequency_cm-1": 34, "speed_km_per_s": 3.4, "lifetime_ps": 74, "percent_of_heat": 2.7}, {"branch": 3, "at": "q = (0, 1/11, 1/3)", "equivalent_wavevectors": 6, "frequency_cm-1": 66, "speed_km_per_s": 6.5, "lifetime_ps": 18, "percent_of_heat": 2.4}, {"branch": 1, "at": "q = (1/11, 0, 0)", "equivalent_wavevectors": 6, "frequency_cm-1": 25, "speed_km_per_s": 3.9, "lifetime_ps": 42, "percent_of_heat": 2.3}, {"branch": 3, "at": "q = (1/11, 0, 1/3)", "equivalent_wavevectors": 6, "frequency_cm-1": 74, "speed_km_per_s": 7.1, "lifetime_ps": 12, "percent_of_heat": 1.9}], "heat_capacity_weighted_anharmonic_linewidth_percent_of_frequency": 1.5, "cubic_forces_at_classical_thermal_displacements_percent_of_harmonic": 14, "four_phonon_percent_of_heat_carrying_phonons_scattering": 5, "tunnelling_percent_of_conductivity": 3}, "ground_state": {"method": "r²SCAN", "program": "dft", "energy_above_hull_meV_per_atom": 15, "magnetic_order": "none"}, "notes_on_the_results": {"notes": ["The conductivity would be 5% higher without four-phonon scattering, and 1% higher in the relaxation-time approximation.", "Our own correction for the longest sound waves, which phono3py's mesh samples poorly, gives 13% of the conductivity.", "The grains' walls are taken to scatter every phonon. The conductivity in grains includes 0.29 W/(m K) of tunnelling, which was calculated again with the walls' scattering added to the modes' widths. The values by axis within one grain include tunnelling.", "By the fitted force constants, the lowest optical mode at Γ is 133 cm⁻¹, with 43% of its kinetic energy on O, 38% on Y and 17% on In; and the lowest mode of the waves that double the cell, at q = (0, 1/2, 1), is 63 cm⁻¹, with 42% of its kinetic energy on In, 40% on Y and 17% on O. A mode can be low because its atoms are heavy, so these shares needn't show which atom is held most loosely.", "A separate calculation of its harmonic spectrum, by frozen waves, found no imaginary mode at its own wavevectors."]}, "run_times": {"this_property": ["Drawing of randomly displaced supercells: 2 s on 4 vCPUs (AMD EPYC).", "r²SCAN single point, 142 runs: from 5 s (30 atoms, 2×2×2 k-mesh) to 18 s (50 atoms, 2×2×2 k-mesh) on 4 vCPUs (AMD EPYC), summing to 23 min.", "r²SCAN single point, 4 runs (50 atoms, 12 k-points): 6 to 9 s each on 16 vCPUs (AMD EPYC), summing to 30 s.", "r²SCAN DFPT permittivity and Born charges with their ground state (10 atoms, 98 k-points, further k-points of its own for the field's response): 8 s on 16 vCPUs (AMD EPYC).", "phono3py and FourPhonon, phonon Boltzmann transport with three-phonon scattering and randomly sampled four-phonon processes, after a fit of force constants to given forces (10 atoms, 1,089 three-phonon q-points): 4.1 min on 16 vCPUs (AMD EPYC).", "Together these used 2.8 vCPU-hours."]}}